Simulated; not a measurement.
{"formula": "BaGd2Te4", "space_group": "Pnma", "property": "orbital make-up of the electronic states", "method": {"name": "r²SCAN+rVV10, with Löwdin's projections of the states", "program": "our DFT code", "known_error": "In our tests on 61 crystals, our DFT code and VASP agreed within 0.05 eV on a centre and 1 point on a share nine times in ten, but another choice of orbitals often changes a share by 10 to 60% of itself, and typically moves a centre by 0.1 eV, or by 0.3 for an early metal's d and 0.7 for a metal's p."}, "notes": ["Our DFT code projects the states on free atoms' orbitals, made orthogonal by Löwdin's method, and our own script averages over energy, so counts and shares are approximate.", "A shell's centre is the mean energy of the middle 80% of its filled states, over all its element's atoms, and its marks are the means around their 10% and 90% points. Its count includes its share of the bonds, so a formally empty shell has one too.", "r²SCAN puts Gd's filled 4f states about 3 eV too high, and its empty ones too low.", "Energies are from the valence-band top, and states are counted down to −12 eV, or −17 for Ba 5p, Gd 5d, Te 5s and Te 5p. A shell may have gaps between its marks, so its centre is a mean and needn't be a level. Weight in a distant band can pull a mark far out, and the centre too.", "The shares of the highest filled and the lowest empty state are means over any states that are degenerate with them. Those within 0.3 eV can differ, since a flatter band nearby can outweigh that state.", "The rest of the states lies in shells that aren't named, such as most elements' outer s, or in no orbital, as between the atoms. Most metals' empty p shells aren't projected on, so their neighbours' counts and shares take in part of that weight.", "The empty d shell of Ba is projected on for the shares, and not for the counts.", "The d shells of Ba and Gd are wide enough to take in part of the neighbours' states, so their weight in the filled states can be too high.", "These states are calculated without spin–orbit coupling, which would split Ba 5p, Gd 4f and Te 5p.", "The remaining notes are on the crystal's structure and ground state.", "Without spin–orbit coupling, a narrow gap in r²SCAN+rVV10 of a compound of Sb, Te, Hg or Tl can be too wide as well as too narrow.", "With spin–orbit coupling a gap in r²SCAN+rVV10 is usually too narrow, so it needn't be nearer the real one than the gap without.", "r²SCAN+rVV10 can choose the wrong magnetic order, or give one to a crystal that really has none."], "caution": "The crystal's structure or ground state is in some doubt; see the notes after the results.", "values": {"filled_shells": {"Ba 5p": {"electrons_per_atom": 6.0, "centre_eV": -13.25, "lower_mark_eV": -13.4, "upper_mark_eV": -12.8}, "Gd 5d": {"electrons_per_atom": 1.9, "centre_eV": null, "lower_mark_eV": null, "upper_mark_eV": -1.1}, "Gd 4f": {"electrons_per_atom": 7.1, "centre_eV": -5.26, "lower_mark_eV": -5.4, "upper_mark_eV": -5.2}, "Te 5s": {"electrons_per_atom": 1.7, "centre_eV": -10.27, "lower_mark_eV": -10.6, "upper_mark_eV": -9.9}, "Te 5p": {"electrons_per_atom": 4.8, "centre_eV": -1.87, "lower_mark_eV": -3.1, "upper_mark_eV": -0.8}}, "shares_within_0.3_eV_of_the_valence_band_top_percent": {"Te 5p": 88, "Gd 5d": 5, "Gd 4f": 4, "Ba 5d": 1, "the rest": 2}, "shares_within_0.3_eV_of_the_conduction_band_bottom_percent": {"Gd 5d": 59, "Ba 5d": 23, "Gd 4f": 5, "Te 5p": 5, "the rest": 7}, "shares_of_the_highest_filled_state_percent": {"Te 5p": 89, "Gd 4f": 6, "Gd 5d": 3, "the rest": 2}, "shares_of_the_lowest_empty_state_percent": {"Gd 5d": 61, "Ba 5d": 27, "Te 5p": 3, "Gd 4f": 1, "the rest": 8}}, "structure": {"cell": {"a": 13.74, "b": 4.492, "c": 16.298}, "sites": [["Ba", "4c", 0.2396, 0.25, 0.1683], ["Gd", "4c", 0.0616, 0.25, 0.3908], ["Gd", "4c", 0.081, 0.25, 0.9031], ["Te", "4c", 0.0901, 0.25, 0.5777], ["Te", "4c", 0.2944, 0.25, 0.8355], ["Te", "4c", 0.3708, 0.25, 0.5288], ["Te", "4c", 0.4742, 0.25, 0.2838]], "relaxed_in": "r²SCAN+rVV10", "starting_structure": "a measured one from the Crystallography Open Database"}, "ground_state": {"method": "r²SCAN+rVV10", "program": "our DFT code", "energy_above_hull_meV_per_atom": 0, "magnetic_order": "antiferromagnetic", "kind_of_order_is_decided_in_this_method": false}, "notes_on_the_results": {"notes": ["Part of Gd 5d lies far down, among the s bands, which pull its lower mark down to −9.3 eV, and can pull its centre too, which comes out at −2.71 eV, so neither is given as a value.", "The highest energy at which Ba 5p holds most of the states is −13.07 eV, and the next band begins 1.95 eV above that.", "The remaining notes are on the crystal's structure and ground state.", "The magnetic order is undecided, since the lowest states are too close to rank with confidence.", "The gap depends on the order: in r²SCAN+rVV10 and on the same k-points, another state, with a net moment of 3.5 μB per formula unit, has a gap that is 0.06 eV narrower.", "The ground state's band edges weren't searched for again with spin–orbit coupling, so its gap with that may be too wide."]}, "run_times": {"this_property": ["Our DFT code, r²SCAN+rVV10 single point with density of states, 2 runs (28 atoms, 54 k-points, 208-point k-mesh for the density of states, spin-polarised): 20 min each on 16 vCPUs (AMD EPYC).", "Of these, the runs added for the analysis of the shells (methods run: r²SCAN+rVV10) used 5.4 vCPU-hours.", "Of these, the runs added for the analysis of the band edges (methods run: r²SCAN+rVV10) used 5.5 vCPU-hours.", "A calculation may also rest on runs that weren't added for it."]}}